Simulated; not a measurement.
{"material": "PdPb2", "space_group": "I4/mcm (140)", "method": "Plane-wave PAW DFT in our DFT code, on a perfect, fully ordered crystal, which may really be disordered, or stable only at another pressure or temperature. The main method, r²SCAN, relaxed it at 0 K within its space group, and searched its primitive cell for a lower electronic or magnetic state. Its Fermi surface is in r²SCAN, PBEsol, LAK (the meta-GGA of Lebeda, Aschebrock and Kümmel), HSE06 and r²SCAN with spin–orbit coupling, all from that structure and any moments, with no further search. Spin–orbit coupling is left out unless it's named. The interpolated bands were cut into sheets at a row of energies, for a thermal mean at 295 K, and Chambers's formula was summed over the electrons' semiclassical orbits on them, without magnetic breakdown. Except in any section on phonons, the scattering isn't calculated. Every state is assumed to have either the same mean free path λ or the same relaxation time, whose size then cancels from the weak-field Hall coefficient. In r²SCAN, PBEsol, LAK and r²SCAN with spin–orbit coupling the sheets are the program's coarser ones, since the run with the usual ones failed. The Hall tensors for assumed scattering in r²SCAN with spin–orbit coupling, at 295 K, and any bands' parts of them, come instead from further runs, in which our own code summed the weak-field limit of Chambers's formula over the sheets' triangles, with no orbits. Those sheets were cut at the usual accuracy.", "definitions": "The Hall tensor R is that of E = (R B) × J, and is negative for electrons. Its mean is a third of its trace. The Hall density is 1/|eR|, from that mean, and counts the carriers only for a single round pocket. ρλ is the resistivity times an equal path, and its mean is that of the mean conductivity. The Hall mobility is the size of the mean R over the mean resistivity, so in an anisotropic metal it mixes directions. It's left out where the anisotropy is extreme, or puts it above the mobility for every choice of axes. The ballistic conductance is per area of the named plane. x lies along a, y in the plane of a and b, and z at right angles to both.", "tests": "Our tests, as shares of a Hall tensor's largest component (or of 0.5e-10 m³/C, if that is more), for assumed scattering: in the main method, finer meshes and sheets moved about 4,000 metals' tensors at 0 K by a median 0.3%, about one in 100 by over 10%, and the worst by 56%. Our own sum over the triangles stands in for the orbits where the usual sheets failed, where ρλ differs over tenfold between directions, or where the tensors at 0 and 295 K lie very far apart. In PBEsol, VASP with BoltzTraP2 repeated 131 cells of up to 8 atoms within a median 2.5% for equal paths and 5% for equal times, though a tenth were over about 20% off, and the worst 73%. The finer settings moved the mean transverse magnetoresistance at 100 T nm by a median 0.3% of itself and up to 20%, where it's over 0.001%. HSE06's k-mesh is twice as coarse as the others', and neither it nor the phonons' meshes were tested.", "lab_check": "Our Hall coefficients missed their lab check, which was fixed beforehand for equal paths. In 15 nonmagnetic compounds at room temperature, two of them silicides and none an aluminide, the main method's differed from the measured ones by a median 59%, with one sign wrong, and 5 of 14 elements' signs were wrong too. For equal times the compounds' differed by 57%, with no sign wrong. With the phonons' own scattering they differed by 39%, with no sign wrong, in the 14 that gave a value. Most of the measurements are of films or were read off figures, and three doubtful ones were left out. Other studies of three of our worst misses, which we looked for only afterwards, differ from those used by up to tenfold and lie nearer to ours, so these figures may overstate our errors up to twofold.", "series": ["The Pb–Pd system: Hall coefficients", "Crystals in I4/mcm with 4 Pb and 2 X in the primitive cell: Hall coefficients"], "doubts": ["Some of these results are doubtful; see the notes after them."], "with_the_phonons'_scattering": "Its phonons weren't calculated, so its stability is unchecked too.", "Hall_coefficient_at_295_K_for_assumed_scattering_1e-10_m3_C": {"r²SCAN": {"equal_mean_free_paths": {"field along a": -0.864, "field along c": -2.4, "mean": -1.38}, "equal_relaxation_times": {"field along a": 0.27, "field along c": -2.22, "mean": -0.559}}, "PBEsol": {"equal_mean_free_paths": {"field along a": -0.948, "field along c": -2.66, "mean": -1.52}, "equal_relaxation_times": {"field along a": 0.298, "field along c": -2.38, "mean": -0.594}}, "LAK": {"equal_mean_free_paths": {"field along a": -1.13, "field along c": -2.3, "mean": -1.52}, "equal_relaxation_times": {"field along a": -0.05, "field along c": -2.41, "mean": -0.837}}, "r²SCAN with spin–orbit coupling": {"equal_mean_free_paths": {"field along a": -0.117, "field along c": -1.7, "mean": -0.645}, "equal_relaxation_times": {"field along a": 0.619, "field along c": -2.55, "mean": -0.436}}}, "no_result": {"HSE06": "It ran out of memory."}, "its_mean_for_equal_paths": {"sign": "All 4 methods with a value have it negative, though they share that assumption.", "range_across_methods_1e-10_m3_C": 0.875, "as_percent_of_their_mean_size": 69.0}, "from_that_mean": {"r²SCAN": {"sign": "as of electrons", "Hall_density_1e22_per_cm3": 4.54, "Hall_density_per_atom": 1.07, "Hall_mobility_for_each_nm_of_path_cm2_V_s": 1.12}, "PBEsol": {"sign": "as of electrons", "Hall_density_1e22_per_cm3": 4.11, "Hall_density_per_atom": 0.972, "Hall_mobility_for_each_nm_of_path_cm2_V_s": 1.24}, "LAK": {"sign": "as of electrons", "Hall_density_1e22_per_cm3": 4.12, "Hall_density_per_atom": 0.973, "Hall_mobility_for_each_nm_of_path_cm2_V_s": 1.23}, "r²SCAN with spin–orbit coupling": {"sign": "as of electrons", "Hall_density_1e22_per_cm3": 9.67, "Hall_density_per_atom": 2.29, "Hall_mobility_for_each_nm_of_path_cm2_V_s": 0.453}}, "by_band_in_r²SCAN_for_equal_paths": {"about": "The bands near the Fermi level, upwards in energy, but for those with next to no part. Two that a screw axis sticks together on a face of the zone count as one.", "bands": [{"percent_of_the_conductivity": 0.4, "part_of_the_mean_Hall_coefficient_1e-10_m3_C": 0.219}, {"percent_of_the_conductivity": 59.7, "part_of_the_mean_Hall_coefficient_1e-10_m3_C": 2.07}, {"percent_of_the_conductivity": 32.3, "part_of_the_mean_Hall_coefficient_1e-10_m3_C": -2.74}, {"percent_of_the_conductivity": 5.6, "part_of_the_mean_Hall_coefficient_1e-10_m3_C": -0.667}, {"percent_of_the_conductivity": 2.0, "part_of_the_mean_Hall_coefficient_1e-10_m3_C": -0.268}]}, "magnetoresistance": {"about": "The rise of the resistivity in a field, in % and to no finer than 0.001, for equal paths. It depends only on the field times the path. A mean is over fields and currents along x, y and z. These values have no lab check.", "transverse_mean": {"r²SCAN": {"100 T nm": 2.8, "1000 T nm": 63.0}, "PBEsol": {"100 T nm": 2.8, "1000 T nm": 64.0}, "LAK": {"100 T nm": 2.9, "1000 T nm": 62.0}, "r²SCAN with spin–orbit coupling": {"100 T nm": 2.4, "1000 T nm": 66.0}}, "longitudinal_mean": {"r²SCAN": {"100 T nm": 1.8, "1000 T nm": 28.0}, "PBEsol": {"100 T nm": 1.8, "1000 T nm": 27.0}, "LAK": {"100 T nm": 1.8, "1000 T nm": 27.0}, "r²SCAN with spin–orbit coupling": {"100 T nm": 1.2, "1000 T nm": 22.0}}, "in_r²SCAN_at_100_T_nm": {"field along x": {"current along x": 1.8, "current along y": 2.6, "current along z": 3.0}, "field along y": {"current along x": 2.6, "current along y": 1.8, "current along z": 3.0}, "field along z": {"current along x": 2.7, "current along y": 2.7, "current along z": 1.9}}}, "Fermi_surface": {"r²SCAN": {"rho_lambda_1e-16_ohm_m2": {"along a": 11.7, "along c": 13.5, "mean": 12.2}, "mean_speed_1e5_m_s": 8.48, "ballistic_conductance_1e15_S_m2": {"(001)": 0.573, "(100)": 0.627, "(110)": 0.619, "(101)": 0.606, "(111)": 0.605}}, "PBEsol": {"rho_lambda_1e-16_ohm_m2": {"along a": 11.7, "along c": 13.6, "mean": 12.2}, "mean_speed_1e5_m_s": 8.06, "ballistic_conductance_1e15_S_m2": {"(001)": 0.572, "(100)": 0.628, "(110)": 0.62, "(101)": 0.604, "(111)": 0.604}}, "LAK": {"rho_lambda_1e-16_ohm_m2": {"along a": 11.9, "along c": 13.3, "mean": 12.3}, "mean_speed_1e5_m_s": 8.54, "ballistic_conductance_1e15_S_m2": {"(001)": 0.576, "(100)": 0.619, "(110)": 0.611, "(101)": 0.606, "(111)": 0.603}}, "r²SCAN with spin–orbit coupling": {"rho_lambda_1e-16_ohm_m2": {"along a": 13.5, "along c": 16.1, "mean": 14.3}, "mean_speed_1e5_m_s": 6.79, "ballistic_conductance_1e15_S_m2": {"(001)": 0.477, "(100)": 0.542, "(110)": 0.533, "(101)": 0.519, "(111)": 0.519}}}, "at_0_K": {"Hall_coefficient_1e-10_m3_C": {"r²SCAN": {"equal_mean_free_paths": {"field along a": -1.2, "field along c": -4.01, "mean": -2.13}, "equal_relaxation_times": {"field along a": 0.242, "field along c": -2.79, "mean": -0.767}}, "HSE06": {"equal_mean_free_paths": {"field along a": -0.658, "field along c": -1.58, "mean": -0.966}, "equal_relaxation_times": {"field along a": 0.056, "field along c": -2.15, "mean": -0.68}}}, "largest_change_of_a_component_with_finer_meshes_and_sheets_in_r²SCAN": {"equal_mean_free_paths": {"1e-10_m3_C": 0.005, "percent_of_the_largest_component": 0.1}, "equal_relaxation_times": {"1e-10_m3_C": 0.003, "percent_of_the_largest_component": 0.1}}}, "copper_calculated_likewise": {"Hall_coefficient_at_295_K_1e-10_m3_C": {"with_the_phonons'_scattering": {"r²SCAN": -0.399, "PBEsol": -0.389, "RPBE": -0.477}, "equal_mean_free_paths": {"r²SCAN": -0.357, "PBEsol": -0.358, "LAK": -0.35, "HSE06": -0.375}, "equal_relaxation_times": {"r²SCAN": -0.452, "PBEsol": -0.453, "LAK": -0.444, "HSE06": -0.472}}, "transverse_magnetoresistance_at_100_T_nm_percent": {"r²SCAN": 0.027, "PBEsol": 0.027, "LAK": 0.027, "HSE06": 0.028}}, "structure_in_r²SCAN": {"conventional_cell": {"lengths_A": [6.9319, 6.9319, 5.9043], "angles_deg": [90.0, 90.0, 90.0]}, "primitive_vectors_A": [[-3.4659, 3.4659, 2.9522], [3.4659, -3.4659, 2.9522], [3.4659, 3.4659, -2.9522]], "fractional_sites": [["Pd", 0.25, 0.25, 0.0], ["Pd", 0.75, 0.75, 0.0], ["Pb", 0.6635, 0.1635, 0.827], ["Pb", 0.3365, 0.8365, 0.173], ["Pb", 0.1635, 0.3365, 0.5], ["Pb", 0.8365, 0.6635, 0.5]]}, "notes_on_the_results": {"doubts": ["For a field along at least one axis, the Hall coefficient's sign depends on the scattering.", "In r²SCAN its bands' parts of the mean Hall coefficient for equal paths nearly cancel, so unequal scattering could change even its sign.", "In r²SCAN, PBEsol and LAK the run for a better Hall tensor at 295 K gave no value, so it's that of the program's orbits, and may be 10% off or much more."]}, "run_times": ["r²SCAN relaxation of the crystal, with a search for lower electronic states, in our DFT code (6 atoms): 308 s on 32 vCPUs (AMD EPYC 9755).", "r²SCAN Fermi sheets at 295 K, with their orbits in a magnetic field, in our DFT code, in which at least one calculation stopped for want of memory, 2 runs: 26 to 37 s each on 16 vCPUs (AMD EPYC 9755, AMD EPYC 9R45).", "r²SCAN Fermi sheets at 295 K, with their orbits in a magnetic field, in our DFT code, in which at least one calculation stopped for want of memory: 24 s on 32 vCPUs (AMD EPYC).", "r²SCAN Fermi sheets at 295 K, with their orbits in a magnetic field, in our DFT code (6 atoms): 880 s on 32 vCPUs (Intel Xeon).", "r²SCAN Fermi sheets at 0 K, with their orbits in a magnetic field, in our DFT code, 2 runs (6 atoms): 41 to 115 s each on 16 vCPUs (Intel Xeon).", "PBEsol Fermi sheets at 295 K, with their orbits in a magnetic field, in our DFT code, in which at least one calculation stopped for want of memory, 2 runs: 17 to 79 s each on 16 vCPUs (AMD EPYC 9R45, Intel Xeon).", "PBEsol Fermi sheets at 295 K, with their orbits in a magnetic field, in our DFT code, in which at least one calculation stopped for want of memory: 82 s on 32 vCPUs (Intel Xeon).", "PBEsol Fermi sheets at 295 K, with their orbits in a magnetic field, in our DFT code (6 atoms): 286 s on 32 vCPUs (Intel Xeon).", "LAK Fermi sheets at 295 K, with their orbits in a magnetic field, in our DFT code, in which at least one calculation stopped for want of memory, 2 runs: 43 to 61 s each on 16 vCPUs (Intel Xeon).", "LAK Fermi sheets at 295 K, with their orbits in a magnetic field, in our DFT code, in which at least one calculation stopped for want of memory: 49 s on 32 vCPUs (Intel Xeon).", "LAK Fermi sheets at 295 K, with their orbits in a magnetic field, in our DFT code (6 atoms): 476 s on 32 vCPUs (Intel Xeon).", "HSE06 Fermi sheets at 295 K, with their orbits in a magnetic field, in our DFT code, in which at least one calculation stopped for want of memory, 2 runs: 33 to 119 s each on 16 vCPUs (AMD EPYC, Intel Xeon).", "HSE06 Fermi sheets at 295 K, with their orbits in a magnetic field, in our DFT code, in which at least one calculation stopped for want of memory, 2 runs: 35 to 93 s each on 32 vCPUs (AMD EPYC, Intel Xeon).", "HSE06 Fermi sheets at 0 K, with their orbits in a magnetic field, in our DFT code (6 atoms): 115 s on 16 vCPUs (AMD EPYC).", "r²SCAN with spin–orbit coupling Fermi sheets at 295 K, with their orbits in a magnetic field, in our DFT code, in which at least one calculation stopped for want of memory: 121 s on 16 vCPUs (AMD EPYC).", "r²SCAN with spin–orbit coupling Fermi sheets at 295 K, with their orbits in a magnetic field, in our DFT code (6 atoms): 75 s on 16 vCPUs (AMD EPYC).", "r²SCAN Fermi sheets at 295 K, for the sum over their triangles, in our DFT code, in which at least one calculation stopped for want of memory: 50 s on 16 vCPUs (Intel Xeon Platinum 8488C).", "r²SCAN Fermi sheets at 295 K, for the sum over their triangles, in our DFT code, in which at least one calculation stopped for want of memory, 2 runs: 41 to 108 s each on 32 vCPUs (Intel Xeon).", "PBEsol Fermi sheets at 295 K, for the sum over their triangles, in our DFT code, in which at least one calculation stopped for want of memory: 58 s on 16 vCPUs (Intel Xeon).", "PBEsol Fermi sheets at 295 K, for the sum over their triangles, in our DFT code, in which at least one calculation stopped for want of memory, 2 runs: 32 to 67 s each on 32 vCPUs (AMD EPYC).", "LAK Fermi sheets at 295 K, for the sum over their triangles, in our DFT code, in which at least one calculation stopped for want of memory: 48 s on 16 vCPUs (AMD EPYC 9755).", "LAK Fermi sheets at 295 K, for the sum over their triangles, in our DFT code, in which at least one calculation stopped for want of memory, 2 runs: 66 to 252 s each on 32 vCPUs (AMD EPYC, Intel Xeon).", "r²SCAN with spin–orbit coupling Fermi sheets at 295 K, for the sum over their triangles, in our DFT code (6 atoms): 1,229 s on 16 vCPUs (Intel Xeon)."]}